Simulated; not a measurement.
{"formula": "GeO2", "space_group": "P6_322", "property": "refractive index and optical absorption", "method": {"name": "r²SCAN by independent particles, moved to HSE06's gap, without excitons, local fields, phonons or spin–orbit coupling", "program": "dft", "known_error": "In our tests on 54 crystals with direct gaps over 1.2 eV, it missed the refractive index measured below the gap by 3% on average, while Abbe numbers were about a quarter too high, and absorption near the edge was often only half the measured."}, "notes": ["Coordinates of k are in the reciprocal axes of the conventional cell.", "The remaining notes are on the crystal's structure and ground state.", "The gap in r²SCAN is typically 20 to 30% too narrow, by our tests."], "structure": {"cell": {"a": 5.139, "c": 9.193}, "sites": [["Ge", "4f", "1/3", "2/3", 0.0632], ["O", "2c", "1/3", "2/3", 0.25], ["O", "6g", 0.3636, 0, 0]], "relaxed_in": "r²SCAN", "starting_structure": "a calculated one from the Alexandria database"}, "values": {"refractive_index_at_long_wavelengths": 1.55, "electronic_permittivity": 2.39, "refractive_index_at_589_nm": 1.56, "birefringence_at_long_wavelengths": 0.008, "birefringence_at_589_nm": 0.009, "abbe_number": 50, "onset_of_direct_absorption_at_1_per_μm_eV": 6.09, "onset_above_band_gap_eV": 0.73, "onset_of_direct_absorption_at_10_per_μm_eV": 6.47, "direct_absorption_at_589_nm_per_μm": 0, "efficiency_of_an_ideal_solar_cell_0.5_μm_thick_by_direct_absorption_percent": 0.0}, "measured": ["Measured on GeO2 (P42/mnm): electronic permittivity 4.1 (in the basal plane).", "Measured on GeO2 (P42/mnm): electronic permittivity 4.4 (along c).", "Measured on GeO2 (hexagonal, P3121): refractive index 1.71.", "Measured on GeO2 (amorphous): refractive index 1.61 (at 587.1 nm).", "Measured on GeO2 (amorphous): refractive index 1.571.", "Measured on GeO2 (hexagonal, P3121): size of the birefringence 0.04."], "ground_state": {"method": "r²SCAN", "program": "dft", "energy_above_hull_meV_per_atom": 114, "magnetic_order": "none"}, "notes_on_the_results": {"notes": ["Every transition is moved up by 1.24 eV, which makes the least direct gap 5.46 eV, as in HSE06. The band gap in HSE06 is 5.36 eV, and without phonons nothing is absorbed between the two.", "The transition across r²SCAN's least direct gap, at a point near k = (0, 0, 0.07), is weak: its Kane energy 2|p|²/m is 0.03 eV, as a mean over polarisations (0.04 across c and 0.00 along c). The first transition at that point whose mean Kane energy is 1 eV or more lies 0.67 eV higher.", "Direct absorption that is under 1 per μm, but can still matter in a thick piece, begins at the least direct gap of 5.46 eV.", "Some polarisation reaches 1 per μm at 6.08 eV, and at 6.25 eV all of them do, a spread of 0.17 eV. By axis, it is first reached at 6.08 eV across c and 6.25 eV along c.", "Up to 12 eV, the mean ε₂, smoothed by 0.1 eV, has a peak of 2.1 at 7.9 eV.", "The onsets share the error of HSE06's gap. In our tests on crystals other than halides to which it gave 4 to 6 eV, HSE06 missed 14 measured band gaps by 0.4 eV on average, nearly always too narrow, and 28 edges of absorption by as much, either way.", "The remaining notes are on the crystal's structure and ground state.", "The crystal lies 114 meV per atom above another structure of this formula, one from the Materials Project in space group P4_2/mnm."]}, "run_times": {"this_property": ["HSE06 single point with band energies (12 atoms, 32 k-points, bands at 4 k-points): 12 s on 16 vCPUs (AMD EPYC).", "r²SCAN single point with independent-particle optics (12 atoms, 108 k-points, 95 bands, k·p interpolation between the k-points): 41 s on 4 vCPUs (AMD EPYC).", "r²SCAN single point with independent-particle optics (12 atoms, 108 k-points, 1 k-point for the optics, 24 empty bands): 10 s on 4 vCPUs (AMD EPYC).", "Together these used 6.6 vCPU-minutes."]}}